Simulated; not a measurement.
{"formula": "La3RhPd2In3", "space_group": "P-62m", "property": "orbital make-up of the electronic states", "method": {"name": "r²SCAN, with Löwdin's projections of the states", "program": "our DFT code", "known_error": "In our tests on 61 crystals, our DFT code and VASP agreed within 0.05 eV on a centre and 1 point on a share nine times in ten, but another choice of orbitals often changes a share by 10 to 60% of itself, and typically moves a centre by 0.1 eV, or by 0.3 for an early metal's d and 0.7 for a metal's p."}, "notes": ["Our DFT code projects the states on free atoms' orbitals, made orthogonal by Löwdin's method, and our own script averages over energy, so counts and shares are approximate.", "A shell's centre is the mean energy of the middle 80% of its filled states, over all its element's atoms, and its marks are the means around their 10% and 90% points. Its count includes its share of the bonds, so a formally empty shell has one too.", "Energies are from the Fermi level, and states are counted down to −12 eV, or −17 for La 5d, In 5s and In 5p. A shell may have gaps between its marks, so its centre is a mean and needn't be a level. Weight in a distant band can pull a mark far out, and the centre too.", "Densities of states are of both spins, and are converged to about 5%, except beside narrow peaks and in dips. Those at the Fermi level are averaged over about 0.1 eV, so beside a steep edge they take in its tail.", "The rest of the states lies in shells that aren't named, such as most elements' outer s, or in no orbital, as between the atoms. Most metals' empty p shells aren't projected on, so their neighbours' counts and shares take in part of that weight.", "The d shell of La is wide enough to take in part of the neighbours' states, so its weight in the filled states and at the Fermi level can be too high.", "The f shell of La is empty in the free atom, so its count is mixed in from other states, and its weight in the filled states and at the Fermi level depends much on the projection.", "These states are calculated without spin–orbit coupling, which would split In 5p."], "structure": {"cell": {"a": 7.705, "c": 4.192}, "sites": [["La", "3f", 0.4092, 0, 0], ["Rh", "1a", 0, 0, 0], ["Pd", "2d", "1/3", "2/3", 0.5], ["In", "3g", 0.7586, 0, 0.5]], "relaxed_in": "r²SCAN", "starting_structure": "a calculated one from the Open Quantum Materials Database"}, "values": {"filled_shells": {"La 5d": {"electrons_per_atom": 2.1, "centre_eV": -2.22, "lower_mark_eV": -5.2, "upper_mark_eV": -0.3}, "La 4f": {"electrons_per_atom": 0.2, "centre_eV": -1.68, "lower_mark_eV": -3.7, "upper_mark_eV": -0.2}, "Rh 4d": {"electrons_per_atom": 8.4, "centre_eV": -2.12, "lower_mark_eV": -3.4, "upper_mark_eV": -1.1}, "Pd 4d": {"electrons_per_atom": 9.2, "centre_eV": -3.29, "lower_mark_eV": -3.7, "upper_mark_eV": -2.6}, "In 5s": {"electrons_per_atom": 1.1, "centre_eV": -5.61, "lower_mark_eV": -7.4, "upper_mark_eV": -1.9}, "In 5p": {"electrons_per_atom": 2.0, "centre_eV": -2.17, "lower_mark_eV": -4.9, "upper_mark_eV": -0.3}}, "states_at_the_fermi_level_per_eV_per_atom": 0.69, "mean_states_per_eV_per_atom_in_ranges_from_the_fermi_level": {"−1.5 to 0 eV": 0.6, "−0.3 to 0 eV": 0.69, "0 to 0.3 eV": 0.83, "0 to 1.5 eV": 0.6}, "shares_at_the_fermi_level_percent": {"La 5d": 41, "In 5p": 32, "Rh 4d": 8, "La 4f": 6, "Pd 4d": 4, "In 5s": 2, "the rest": 8}, "states_at_the_fermi_level_per_eV_per_atom_of_its_element": {"La 5d": 0.83, "La 4f": 0.12, "Rh 4d": 0.48, "Pd 4d": 0.13, "In 5s": 0.033, "In 5p": 0.66}}, "ground_state": {"method": "r²SCAN", "program": "our DFT code", "energy_above_hull_meV_per_atom": 5, "magnetic_order": "none"}, "notes_on_the_results": {"notes": ["Within 1.5 eV of the Fermi level the density of states, per eV and atom and averaged over about 0.1 eV, is highest (0.95) at the lower end of that range. Within 1.5 eV of the Fermi level it is lowest (0.35) at −1.10 eV."]}, "run_times": {"this_property": ["Our DFT code, r²SCAN single point with density of states (9 atoms, 324 k-points, 1,600-point k-mesh for the density of states): 29 s on 16 vCPUs (AMD EPYC)."]}}